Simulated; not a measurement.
{"series": "Core levels of the products of the adsorption of the compounds MCl4 on Mo(110), with half a layer of O in threefold hollows (2×1)", "what_changes": "the central atom M", "about": "These values are gathered from the members' own records, and the series may have further members that aren't given here. A pair of members is compared in the methods that have both. The methods disagree on it if two put it in opposite orders, each by more than any stated margin, and it's otherwise too close to tell if one is within that margin. Signs are counted likewise. A percentage is null where the mean size is within the margin. Agreement between methods doesn't show that they're right.", "quantities": [{"quantity": "shift of the named atom's line from the free molecule's, in eV", "methods_and_checks": ["Plane-wave PAW DFT in VASP 6.6.1, as the difference of total energies with and without a core hole, corrected on a surface for the hole's periodic images. Each functional takes the same structure, which r²SCAN+rVV10 in our DFT code relaxed, mostly from a learned potential's proposal. Each element's binding energies are tied to one measured line, so the functionals' agreement on their size shows little, and it's their changes between members that test them. The runs have a frozen core, and on our test molecules r²SCAN's 2p shifts of Al, Si, P and S were on average 6 to 7% larger than all-electron PySCF's, by up to 0.6 eV, and some metals' were off by as large a share or more. A small shift whose initial- and final-state parts nearly cancel can be off by a larger one. A member with unlike atoms of an element gives the sort that its note names. Unless the quantity names an element, that atom can be of another element from one member to the next, as the one that binds comes first. Outside metals each face has its own zero, its vacuum level, so a change of binding energy between faces includes that of their potentials, and spectra wouldn't show it as it stands. Members can differ in their site and coverage, and their own records have the known errors."], "members": [{"member": "SiCl4", "note": "2p3/2 of Si in Cl3Si, bonded to 3 Cl, and to O of the surface; counted from free SiCl4's Si bonded to 4 Cl; its sort is unchecked against measurements", "r²SCAN": -1.69, "RPBE": -1.82, "PBEsol": -1.68}, {"member": "TiCl4", "note": "2p3/2 of Ti in Cl2Ti, bonded to 2 Cl, and to 2 O and Mo of the surface; counted from free TiCl4's Ti bonded to 4 Cl; its own record has a doubt; its sort is unchecked against measurements. The runs have no spin, and for such a Ti cases with and without spin compare poorly.", "RPBE": -4.22, "PBEsol": -3.96}, {"member": "HfCl4", "note": "4f7/2 of Hf in Cl3Hf, bonded to 3 Cl, and to 2 O of the surface; counted from free HfCl4's Hf bonded to 4 Cl; its sort is unchecked against measurements", "r²SCAN": -2.7, "RPBE": -2.73, "PBEsol": -2.57}]}, {"quantity": "Cl 2p3/2 binding energy from the Fermi level, in eV", "methods_and_checks": ["Plane-wave PAW DFT in VASP 6.6.1, as the difference of total energies with and without a core hole, corrected on a surface for the hole's periodic images. Each functional takes the same structure, which r²SCAN+rVV10 in our DFT code relaxed, mostly from a learned potential's proposal. Each element's binding energies are tied to one measured line, so the functionals' agreement on their size shows little, and it's their changes between members that test them. The runs have a frozen core, and on our test molecules r²SCAN's 2p shifts of Al, Si, P and S were on average 6 to 7% larger than all-electron PySCF's, by up to 0.6 eV, and some metals' were off by as large a share or more. A small shift whose initial- and final-state parts nearly cancel can be off by a larger one. A member with unlike atoms of an element gives the sort that its note names. Unless the quantity names an element, that atom can be of another element from one member to the next, as the one that binds comes first. Outside metals each face has its own zero, its vacuum level, so a change of binding energy between faces includes that of their potentials, and spectra wouldn't show it as it stands. Members can differ in their site and coverage, and their own records have the known errors."], "members": [{"member": "SiCl4", "note": "2p3/2 of Cl, bonded to 3 Mo of the surface; its sort is unchecked against measurements", "r²SCAN": 199.09, "RPBE": 199.13, "PBEsol": 199.19}, {"member": "TiCl4", "note": "2p3/2 of Cl, bonded to 3 Mo of the surface; its sort is unchecked against measurements", "r²SCAN": 198.9, "RPBE": 198.95, "PBEsol": 199.01}, {"member": "HfCl4", "note": "2p3/2 of Cl, bonded to 3 Mo of the surface; its sort is unchecked against measurements", "r²SCAN": 198.85, "RPBE": 198.89, "PBEsol": 198.95}], "agreement": {"margin": 0.1, "all methods": {"on_each_member's_sign": {"agree": 3, "disagree": 0}, "on_each_pair's_order": {"agree": 2, "disagree": 0, "too_close_to_tell": 1}}, "RPBE against r²SCAN": {"on_each_member's_sign": {"agree": 3, "disagree": 0}, "on_each_pair's_order": {"agree": 2, "disagree": 0, "too_close_to_tell": 1}, "mean_difference": 0.0433, "mean_absolute_difference_as_percent_of_the_mean_size": 0.0, "mean_absolute_difference_in_changes_between_members_as_percent_of_their_mean_size": 4.2}, "PBEsol against r²SCAN": {"on_each_member's_sign": {"agree": 3, "disagree": 0}, "on_each_pair's_order": {"agree": 2, "disagree": 0, "too_close_to_tell": 1}, "mean_difference": 0.103, "mean_absolute_difference_as_percent_of_the_mean_size": 0.1, "mean_absolute_difference_in_changes_between_members_as_percent_of_their_mean_size": 4.2}}}, {"quantity": "shift from the substrate's own line, of a surface atom that the species has changed, in eV", "methods_and_checks": ["Plane-wave PAW DFT in VASP 6.6.1, as the difference of total energies with and without a core hole, corrected on a surface for the hole's periodic images. Each functional takes the same structure, which r²SCAN+rVV10 in our DFT code relaxed, mostly from a learned potential's proposal. Each element's binding energies are tied to one measured line, so the functionals' agreement on their size shows little, and it's their changes between members that test them. The runs have a frozen core, and on our test molecules r²SCAN's 2p shifts of Al, Si, P and S were on average 6 to 7% larger than all-electron PySCF's, by up to 0.6 eV, and some metals' were off by as large a share or more. A small shift whose initial- and final-state parts nearly cancel can be off by a larger one. A member with unlike atoms of an element gives the sort that its note names. Unless the quantity names an element, that atom can be of another element from one member to the next, as the one that binds comes first. Outside metals each face has its own zero, its vacuum level, so a change of binding energy between faces includes that of their potentials, and spectra wouldn't show it as it stands. Members can differ in their site and coverage, and their own records have the known errors."], "members": [{"member": "SiCl4", "note": "3d5/2 of surface Mo bonded to O and 10 Mo, and to Cl of the species; its sort is unchecked against measurements", "r²SCAN": 0.21, "RPBE": 0.16, "PBEsol": 0.17}, {"member": "TiCl4", "note": "3d5/2 of surface Mo bonded to O and 10 Mo, and to Cl of the species; its sort is unchecked against measurements", "r²SCAN": 0.25, "RPBE": 0.22, "PBEsol": 0.22}, {"member": "HfCl4", "note": "3d5/2 of surface Mo bonded to O and 10 Mo, and to Cl of the species; its sort is unchecked against measurements", "r²SCAN": 0.09, "RPBE": 0.06, "PBEsol": 0.07}], "agreement": {"margin": 0.1, "all methods": {"on_each_member's_sign": {"agree": 2, "disagree": 0, "too_close_to_tell": 1}, "on_each_pair's_order": {"agree": 1, "disagree": 0, "too_close_to_tell": 2}}, "RPBE against r²SCAN": {"on_each_member's_sign": {"agree": 2, "disagree": 0, "too_close_to_tell": 1}, "on_each_pair's_order": {"agree": 1, "disagree": 0, "too_close_to_tell": 2}, "mean_difference": -0.0367, "mean_absolute_difference_as_percent_of_the_mean_size": 20.0, "mean_absolute_difference_in_changes_between_members_as_percent_of_their_mean_size": 12.5}, "PBEsol against r²SCAN": {"on_each_member's_sign": {"agree": 2, "disagree": 0, "too_close_to_tell": 1}, "on_each_pair's_order": {"agree": 1, "disagree": 0, "too_close_to_tell": 2}, "mean_difference": -0.03, "mean_absolute_difference_as_percent_of_the_mean_size": 16.4, "mean_absolute_difference_in_changes_between_members_as_percent_of_their_mean_size": 12.5}}}]}